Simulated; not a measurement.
{"formula": "CaMn6Ge6", "space_group": "P6/mmm", "property": "plasma frequency and Fermi velocity", "method": {"name": "r²SCAN", "program": "The DFT code and BoltzTraP2 26.3.1", "known_error": "In our tests on 28 metals, its plasma frequencies missed the measured ones by 13% in the median and were mostly too high, most of all in the magnets Fe and FeSn, at 1.7 and 2.6 times the measured."}, "notes": ["BoltzTraP2 interpolated the bands from 105 irreducible k-points. The sums over the Fermi surface are at 300 K, without spin–orbit coupling. The plasma frequency is Drude's, unscreened. All electrons are taken to have one mean free path λ, which isn't calculated. Correlations that make electrons heavier are left out.", "These are the figures of the magnetic order that is given, and can change much with that order.", "The remaining notes are on the crystal's structure and ground state.", "r²SCAN can give a metal moments that are too large, or that the real one lacks, and can choose the wrong order."], "caution": "The crystal's structure or ground state is in some doubt; see the notes after the results.", "structure": {"cell": {"a": 5.194, "c": 8.162}, "sites": [["Ca", "1a", 0, 0, 0], ["Mn", "6i", 0.5, 0, 0.2525], ["Ge", "2c", "1/3", "2/3", 0], ["Ge", "2d", "1/3", "2/3", 0.5], ["Ge", "2e", 0, 0, 0.3431]], "relaxed_in": "r²SCAN", "starting_structure": "a calculated one, made by putting other elements into a structure from the Materials Project or the Crystallography Open Database and relaxing it with the learned potential PET-OMat"}, "values": {"plasma_frequency_eV": 3.22, "rms_fermi_velocity_1e5_m_per_s": 3.96, "resistivity_times_mean_free_path_1e-16_ohm_m2": 21.5, "lowest_plasma_frequency_eV": 2.98, "highest_plasma_frequency_eV": 3.65, "resistivity_times_mean_free_path_along_best_axis_1e-16_ohm_m2": 20.9, "resistivity_times_mean_free_path_along_worst_axis_1e-16_ohm_m2": 22.7, "spin_polarisation_of_current_percent": 4}, "ground_state": {"method": "r²SCAN", "program": "dft", "energy_above_hull_meV_per_atom": 88, "magnetic_order": "ferromagnetic", "kind_of_order_is_decided_in_this_method": false}, "notes_on_the_results": {"notes": ["The plasma frequency is 2.98 eV in the ab plane and 3.65 along c, with a root mean square of 3.22.", "The resistivity times λ is 20.9 × 10⁻¹⁶ Ω m² in the ab plane and 22.7 along c, with a harmonic mean of 21.5.", "The mean plasma frequency is 2.33 eV for the majority spin and 2.22 eV for the minority spin, which add in squares. In these sums the two spins have 0.08 and 0.29 states per eV and atom, with root-mean-square velocities of 6.17 and 3.09 × 10⁵ m/s. With one relaxation time, the current's spin polarisation is 4%, in favour of the majority spin.", "The remaining notes are on the crystal's structure and ground state.", "Another structure of this formula, one from Alexandria in space group Immm, lies 16 meV per atom below the crystal.", "The magnetic order is undecided, since the lowest states are too close to rank with confidence."]}, "run_times": {"this_property": ["r²SCAN single point with band energies, 3 runs (13 atoms, 600 k-points, spin-polarised): from 16 s (bands at 48 k-points) to 55 s (bands at 320 k-points) on 16 vCPUs (AMD EPYC), summing to 97 s.", "BoltzTraP2, band interpolation and Boltzmann transport, 2 runs (13 atoms): 5 s (12 bands, 48 irreducible k-points) and 6 s (11 bands, 105 irreducible k-points) on 4 vCPUs (AMD EPYC).", "Together these used 27 vCPU-minutes."]}}